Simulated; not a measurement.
{"title": "HBr breaking the Ge–Ge back bond of (*Ge)₂(*GeBr)GeBr, on Ge(100)-(2×1), with one Br on each dimer atom", "sort": "cleavage of a back bond", "process": "chemical etching, by neutral molecules or atoms in a vacuum, with no ions, light or solvent", "equation": "(*Ge)₂(*GeBr)GeBr + HBr(g) → (*Ge)(*GeBr)GeBr₂ + *GeH", "notation": "A star marks an atom that is bound to the rest of the solid, a dot a dangling bond, and (g) one molecule or atom in the gas.", "surface": "Ge(100)-(2×1), with one Br on each dimer atom. It was made from the H-ended face, with Br in place of each H.", "molecules": ["HBr, hydrogen bromide"], "series": [{"series": "A molecule breaks one of a surface atom's bonds (the proton's relay: none; the surface: Ge(100)-(2×1), with one Br on each dimer atom; the site: 1; the bond: to *Ge (a back bond); the atom's end groups: Br; the atom's bonds to the solid: 3)", "what_changes": "the etchant", "here": "HBr"}, {"series": "A molecule breaks one of a surface atom's bonds (the etchant: HBr; the proton's relay: none; the surface: Ge(100)-(2×1), with one Br on each dimer atom; the site: 1; the atom's end groups: Br; the atom's bonds to the solid: 3; the kind of bond: one to the solid)", "what_changes": "the bond", "here": "to *Ge (a back bond)"}, {"series": "A molecule breaks one of a surface atom's bonds (the etchant: HBr; the proton's relay: none; the atom's end groups: Br; the atom's bonds to the solid: 3; the kind of bond: one to the solid)", "what_changes": "the surface and its site, and where an atom has unlike bonds the one that breaks", "here": "Ge(100)-(2×1), with one Br on each dimer atom; site 1; (*Ge)₂(*GeBr)GeBr; bond to *Ge (a back bond)"}, {"series": "A molecule breaks one of a surface atom's bonds (the etchant: HBr; the proton's relay: none; the surface: Ge(100)-(2×1), with one Br on each dimer atom; the site: 1; the atom's end groups at first: Br; the kind of bond: one to the solid; the earlier steps' gas: HBr)", "what_changes": "the number of earlier steps on that atom, and where an atom has unlike bonds the one that breaks", "here": "0, (*Ge)₂(*GeBr)GeBr, bond to *Ge (a back bond)"}, {"series": "A molecule breaks one of a surface atom's bonds (the etchant: HBr; the proton's relay: none; the surface: Ge(100)-(2×1), with one Br on each dimer atom; the site: 1; the atom's end groups at first: Br; the kind of bond: one to the solid; the earlier steps' gas: Br₂)", "what_changes": "the number of earlier steps on that atom, and where an atom has unlike bonds the one that breaks", "here": "0, (*Ge)₂(*GeBr)GeBr, bond to *Ge (a back bond)"}, {"series": "A molecule breaks one of a surface atom's bonds (the etchant: HX; the proton's relay: none; the surface: Ge(100)-(2×1), with one X on each dimer atom; the site: 1; the bond: to *Ge (a back bond); the atom's end groups: X; the atom's bonds to the solid: 3)", "what_changes": "the halogen X", "here": "Br"}], "method": {"slab": "The slab was cut from the bulk crystal, with 7 atomic layers and an H-capped back. The lowest 2 layers and their H are held. For this record DFT relaxed all but the 32 held atoms of the slab's 80 (Ge₅₆H₁₆Br₈), in a periodic cell of 11.31 by 11.31 Å at 90° (1.28 nm²) that is 27.5 Å high. The cell's sides and the held atoms' places were set beforehand, with our DFT code, another plane-wave PAW code.", "dft": "Plane-wave PAW DFT in VASP 6.6.1, with a cutoff of 500 eV, a 2×2 mesh of k-points shifted from Γ by 0.5 and 0.5 of a step, Gaussian smearing of 0.01 eV and a dipole correction. Each gas is one molecule in a box, at the same cutoff. The PAW datasets are VASP's Br_GW, Ge_GW, Ge_d and H_GW, whose projectors are applied in real space on slabs. Of an element's two, the one with the d shell as valence is for its atoms in the bonds that the search named, those that leave, those bound to N, O or F before the step, and a gas's. Structures were converged on r²SCAN+rVV10's own forces, to 0.03 eV/Å unless a doubt says otherwise, by our optimiser, in which a learned potential only chooses the next point. Each energy is then a single point from a fresh start, with its total moment held at a whole number. Where a closed shell on a slab had orbitals that polarise easily, or a narrow gap, a start with opposed moments was tried too, and a triplet if that won, if the gap was narrow or, in r²SCAN+rVV10, if one atom had filled and empty levels close together. A molecule with a small gap was tried at other total moments. Other methods began from r²SCAN+rVV10's moments, and on a slab kept an open shell's total. The lowest state is given, and that search can miss a lower one. The values in HSE06-D3(BJ), rev-vdW-DF2 and RPBE are such single points on r²SCAN+rVV10's structures, and not those methods' own minima or saddles. RPBE has no dispersion term, so can put a state that dispersion binds, as it does a large adsorbed molecule, far too high. Short launches in RPBE start each run, seed its spins, and print the charges of r²SCAN+rVV10's orbitals, which they then hold still. Their energies and forces, of which VASP can warn, aren't used. HSE06's exact exchange is on VASP's coarser grid (PRECFOCK = Fast), which by an estimate puts about 1% of such cases off by 0.02 to 0.05 eV, or over 10% of a small value.", "search": "Paths were searched with the potential PET-MAD (PET-MAD-S 1.6, learned from r²SCAN without spin), with D3(BJ) added. From 2 choices of reacting atoms it relaxed 97 poses with the bonds half made, tried to climb from 3 of them to saddles, and drove the bonds from 10 other starts, and found 12 paths, repeats included. 4 of the lowest paths were then tried in DFT. The record gives one that runs downhill from the gas if there is one, and otherwise the lowest, preferring those without side reactions. Each saddle has a negative curvature in DFT, and was followed down on both sides. A lower path, or another reaction altogether, may exist. Any barrier between the gas and the path's start wasn't searched for in DFT. Beside those counts, a second search from 23 new starts, with another learned potential, offered DFT two further paths. The path that is given came from it. The lowest product was also sought by a second search, from new starts.", "zero_point_terms": "They are harmonic, from the vibrations of 10 atoms at and around the reacting bonds, with all the others held. DFT's are from central differences of 0.03 Å, which soften the turning of an X–H, so that a free H₂'s or HF's reads up to about 200i cm⁻¹. "}, "known_errors": ["Where 17 saddles from the same search were set against experiments, mostly for small molecules on silicon and metals, r²SCAN+rVV10's energy from the gas was off by 0.38 eV on average (70% of their mean size), and too low in 16. Against seven measured activation energies of eliminations from silanes, halodisilanes and germanes in the gas, r²SCAN+rVV10 with zero-point terms was off by 0.18 eV on average (8%), and missed our mark on the changes between like reactions (0.28 eV off, or about 100% of their mean size). On those molecules ωB97M-V (7%) and CCSD(T) (5%) met our marks. The highest step of one atom's removal didn't predict the measured activation energies of eight whole etches of Si and SiO₂, and missed our mark. Three of those, all by halogens or their atoms, had a stage for which no path to a stable product was found, and the other five were off by 0.8 eV on average (about 80%). These checks, and any counts of repeated searches, are from calculations in our DFT code, another code. The quickest 26 of 28 steps that were searched afresh in both codes had the same sort of outcome, though in one a search found only a part of the path. Their r²SCAN+rVV10 barriers and other energies differed by a mean 0.018 eV (under 2%), and by at most 0.05 eV but for two reaction energies (0.13 and 0.28 eV), whose searches probably found different products. The other 2 weren't compared.", "In a random 44 steps with a whole barrier, a harder search from another seed moved that by a mean 0.04 eV (3%), and lowered no highest saddle by over 0.05 eV, but in two it found only a barrier 0.3 or 0.5 eV (5 or 48%) higher. Of eight with a partial or stray path, it lowered one by 1.05 eV (75% of those barriers' mean). Of 11 with no barrier, it gave a saddle in one. ", "Energies are electronic ones, extrapolated to no smearing, with no zero-point, thermal or entropy terms and no spin–orbit coupling. They hold for this slab and coverage, and the slab's size wasn't varied for this case."], "doubts": ["Some of these results are doubtful; see the notes after them."], "reacting_bonds": {"mechanism_searched": "The reacting Ge atom gains Br, and the Ge atom from which it parts gains H.", "site_and_mechanism": "directly", "bonds_to_form": ["Ge49–Br81", "Ge42–H82"], "bonds_to_break": ["Br81–H82", "Ge49–Ge42"]}, "outcome": "One saddle was found on the path.", "values": [{"quantity": "barrier", "definition": "The energy of the saddle less that of the adsorbed complex. The path itself starts 0.49 eV above the latter, and no barrier between those two was calculated.", "eV": {"r²SCAN+rVV10": 1.76, "HSE06-D3(BJ)": 1.75, "rev-vdW-DF2": 1.55, "RPBE": 2.29}, "agreement": "The slab's 3 methods with dispersion span 0.21 eV, or 12% of r²SCAN+rVV10's value.", "zero_point_term_to_add_eV": {"r²SCAN+rVV10": -0.05}}, {"quantity": "saddle's energy from the gas", "definition": "The energy of the saddle less that of the reactants apart. It's negative where the saddle lies below the gas's level.", "eV": {"r²SCAN+rVV10": 1.54, "HSE06-D3(BJ)": 1.52, "rev-vdW-DF2": 1.35, "RPBE": 2.36}, "agreement": "The slab's 3 methods with dispersion agree on the sign, and span 0.19 eV, or 12% of r²SCAN+rVV10's value. RPBE, without dispersion, has the same sign as r²SCAN+rVV10.", "zero_point_term_to_add_eV": {"r²SCAN+rVV10": -0.03}}, {"quantity": "reverse barrier", "definition": "The energy of the saddle less that of the path's end.", "eV": {"r²SCAN+rVV10": 1.07, "HSE06-D3(BJ)": 1.05, "rev-vdW-DF2": 0.95, "RPBE": 1.02}, "agreement": "The slab's 3 methods with dispersion span 0.12 eV, or 11% of r²SCAN+rVV10's value.", "zero_point_term_to_add_eV": {"r²SCAN+rVV10": -0.08}}, {"quantity": "largest rise", "definition": "Each method's own largest rise from one state to a later one, between the reactants and the products, among the states that it calculated. In r²SCAN+rVV10 it's from the adsorbed complex to the saddle.", "eV": {"r²SCAN+rVV10": 1.76, "HSE06-D3(BJ)": 1.75, "rev-vdW-DF2": 1.55, "RPBE": 2.36}, "agreement": "The slab's 3 methods with dispersion span 0.21 eV, or 12% of r²SCAN+rVV10's value.", "zero_point_term_to_add_eV": {"r²SCAN+rVV10": -0.05}}, {"quantity": "adsorption energy", "definition": "The energy of the adsorbed complex less that of the reactants apart. It's negative where the gas binds, before it reacts. Only places near the reacting sites were searched.", "eV": {"r²SCAN+rVV10": -0.21, "HSE06-D3(BJ)": -0.23, "rev-vdW-DF2": -0.2, "RPBE": 0.07}, "agreement": "The slab's 3 methods with dispersion agree on the sign, and span 0.03 eV, or 14% of r²SCAN+rVV10's value. RPBE, without dispersion, has the opposite sign to r²SCAN+rVV10.", "zero_point_term_to_add_eV": {"r²SCAN+rVV10": 0.02}}, {"quantity": "reaction energy", "definition": "The energy of the path's end less that of the reactants apart. It's negative where the step releases energy. The product is the minimum in which this path ends, and may not be the lowest.", "eV": {"r²SCAN+rVV10": 0.47, "HSE06-D3(BJ)": 0.48, "rev-vdW-DF2": 0.4, "RPBE": 1.34}, "agreement": "The slab's 3 methods with dispersion agree on the sign, and span 0.08 eV, or 17% of r²SCAN+rVV10's value. RPBE, without dispersion, has the same sign as r²SCAN+rVV10.", "zero_point_term_to_add_eV": {"r²SCAN+rVV10": 0.05}}], "rate_constants": {"about": "log₁₀ of rates in s⁻¹ over one saddle at one site, by harmonic transition-state theory. Each takes its method's energies, and r²SCAN+rVV10's quantum vibrations of the atoms that the zero-point terms cover, with those under 50 cm⁻¹ raised to that. The spread is that of the methods with dispersion. It isn't the whole error, since tunnelling, other paths, anharmonic motion and the other atoms' entropy are left out. None is given where a barrier is too low for the theory, or from a molecule that the method binds by under 3kT. They haven't been checked against measurements, and aren't rates of growth or etching.", "tables": [{"of": "From the gas over the saddle. It's for a free site and an ideal gas at 1 Torr, and holds while adsorbed molecules mostly desorb again. None is given where they would mostly fill the site.", "rates": [{"celsius": 25, "log10_per_second": {"r²SCAN+rVV10": -23.1, "HSE06-D3(BJ)": -22.8, "rev-vdW-DF2": -19.9, "RPBE": -37.0}, "spread_in_decades": 3.2}, {"celsius": 250, "log10_per_second": {"r²SCAN+rVV10": -12.1, "HSE06-D3(BJ)": -11.9, "rev-vdW-DF2": -10.2, "RPBE": -20.0}, "spread_in_decades": 1.9}, {"celsius": 600, "log10_per_second": {"r²SCAN+rVV10": -6.1, "HSE06-D3(BJ)": -5.9, "rev-vdW-DF2": -5.0, "RPBE": -10.8}, "spread_in_decades": 1.1}]}, {"of": "From the adsorbed complex over the saddle. The molecule can desorb instead, so this doesn't rank gases by how readily they react.", "rates": [{"celsius": 25, "log10_per_second": {"r²SCAN+rVV10": -17.4, "HSE06-D3(BJ)": -17.2, "rev-vdW-DF2": -13.8, "RPBE": null}, "spread_in_decades": 3.6}, {"celsius": 250, "log10_per_second": {"r²SCAN+rVV10": -5.1, "HSE06-D3(BJ)": -5.0, "rev-vdW-DF2": -3.1, "RPBE": null}, "spread_in_decades": 2.0}]}, {"of": "Backwards from the path's end over the saddle.", "rates": [{"celsius": 25, "log10_per_second": {"r²SCAN+rVV10": -4.2, "HSE06-D3(BJ)": -3.7, "rev-vdW-DF2": -2.1, "RPBE": -3.2}, "spread_in_decades": 2.1}, {"celsius": 250, "log10_per_second": {"r²SCAN+rVV10": 3.2, "HSE06-D3(BJ)": 3.5, "rev-vdW-DF2": 4.3, "RPBE": 3.7}, "spread_in_decades": 1.1}, {"celsius": 600, "log10_per_second": {"r²SCAN+rVV10": 7.1, "HSE06-D3(BJ)": 7.3, "rev-vdW-DF2": 7.8, "RPBE": 7.4}, "spread_in_decades": 0.7}]}]}, "notes": ["A separate search over sites and conformers found no product of this equation alone that lies more than 0.05 eV below this path's."], "states": {"about": "All of these are r²SCAN+rVV10's, unless a key names another method. An atom's number is its place in the cell, and a bonded neighbour is any atom within about 1.3 times the sum of the covalent radii, which at a saddle can be a mere contact. Energies count from the surface before the step, with any arriving gas far away. An imaginary wavenumber is from DFT's curvature along a direction that the optimiser's model gave, so its size is roughly a lower limit. Stiff vibrations are the harmonic ones above 1300 cm⁻¹, of the atoms around the reacting bonds alone. A slab's gap and edges are those of the whole thin slab at its k-points, surface states and underside included, so they aren't the material's own. Those points omit Γ, so they can overstate even the slab's gap, and serve only to compare states. Where a molecule has no bound empty level, its LUMO is a state of its box. The dipole is the whole cell's, and is positive where its positive end is on top. Bader's charges are left out where their basins were doubtful, and on a slab with covalent bonds between like atoms, where their signs can mislead. Hirshfeld's are on another scale, and are usually several times smaller. ", "in_order": [{"state": "the surface before the step", "is": "a minimum", "lengths_Å": {"Ge49–Ge42": 2.45}, "bonded_neighbours_Å": {"Ge42": "Ge50 2.45, Ge49 2.45, Ge37 2.46, Ge34 2.47", "Ge49": "Br73 2.30, Ge41 2.45, Ge42 2.45, Ge52 2.52"}, "hirshfeld_charges_e": {"Ge42": -0.01, "Ge49": 0.09}, "gap_eV": {"r²SCAN+rVV10": 1.26, "HSE06-D3(BJ)": 1.64}, "band_edges_from_the_vacuum_eV": {"r²SCAN+rVV10": {"highest_filled": -6.04, "lowest_empty": -4.78}, "HSE06-D3(BJ)": {"highest_filled": -6.3, "lowest_empty": -4.66}}, "dipole_e_Å": -0.91}, {"state": "the arriving gas", "is": "a molecule of HBr", "lengths_Å": {"Br81–H82": 1.42}, "stiff_vibrations_per_cm": [2650], "bonded_neighbours_Å": {"Br81": "H82 1.42", "H82": "Br81 1.42"}, "hirshfeld_charges_e": {"Br81": -0.09, "H82": 0.09}, "homo_lumo_gap_eV": {"r²SCAN+rVV10": 6.77, "HSE06-D3(BJ)": 7.31}}, {"state": "the adsorbed complex", "is": "a minimum off the path, the lowest that was found with the gas whole, which may lie at another site", "energy_eV": -0.21, "lengths_Å": {"Br81–H82": 1.43, "H82–Br80": 2.96, "H82–Br73": 2.97}, "stiff_vibrations_per_cm": [2590], "bonded_neighbours_Å": {"Br73": "Ge49 2.31", "Br80": "Ge56 2.31", "Br81": "H82 1.43", "H82": "Br81 1.43"}, "hirshfeld_charges_e": {"Br73": -0.08, "Br80": -0.08, "Br81": -0.08, "H82": 0.04}, "gap_eV": {"r²SCAN+rVV10": 1.27, "HSE06-D3(BJ)": 1.64}, "dipole_e_Å": -1.03}, {"state": "the path's start", "is": "a minimum", "energy_eV": 0.28, "lengths_Å": {"Ge49–Br81": 3.79, "Ge42–H82": 3.39, "Br81–H82": 1.47, "Ge49–Ge42": 2.47}}, {"state": "the saddle", "is": "a saddle", "energy_eV": 1.54, "lengths_Å": {"Ge49–Br81": 3.08, "Ge42–H82": 1.74, "Br81–H82": 1.97, "Ge49–Ge42": 2.91}, "angles_deg": {"H82–Br81–Ge49": 35, "Ge42–Ge49–Br81": 71, "Br81–H82–Ge42": 141, "Ge49–Ge42–H82": 37}, "imaginary_wavenumber_per_cm": 401, "bonded_neighbours_Å": {"Ge42": "H82 1.74, Ge50 2.44, Ge37 2.45, Ge34 2.49, Ge49 2.91", "Ge49": "H82 1.83, Br73 2.30, Ge41 2.46, Ge52 2.49, Ge42 2.91", "Br81": "Ge54 2.87", "H82": "Ge42 1.74, Ge49 1.83"}, "hirshfeld_charges_e": {"Ge42": 0.04, "Ge49": 0.15, "Br81": -0.14, "H82": -0.04}, "gap_eV": {"r²SCAN+rVV10": 1.13, "HSE06-D3(BJ)": 1.51}, "dipole_e_Å": -0.94, "other_bonds_since_the_reactants": "Ge54–Br81 formed"}, {"state": "the path's end", "is": "a minimum", "energy_eV": 0.47, "lengths_Å": {"Ge49–Br81": 2.31, "Ge42–H82": 1.54, "Br81–H82": 2.8, "Ge49–Ge42": 3.69}, "stiff_vibrations_per_cm": [2047], "bonded_neighbours_Å": {"Ge42": "H82 1.54, Ge34 2.43, Ge37 2.44, Ge50 2.45", "Ge49": "Br81 2.31, Br73 2.33, Ge52 2.52, Ge41 2.57", "Br81": "Ge49 2.31", "H82": "Ge42 1.54"}, "hirshfeld_charges_e": {"Ge42": 0.04, "Ge49": 0.17, "Br81": -0.07, "H82": -0.09}, "gap_eV": {"r²SCAN+rVV10": 1.23, "HSE06-D3(BJ)": 1.6}, "dipole_e_Å": -0.93}]}, "structures": {"about": "Positions in Å of the reacting groups and the atoms that hold them, with the vacuum along +z. The minima and saddles are r²SCAN+rVV10's. The slab is periodic in its plane, so two bonded atoms may be printed a cell apart.", "the path's start": "Ge34 5.66 8.48 12.80; Ge37 8.45 5.69 12.51; Ge41 4.32 4.19 14.02; Ge42 7.12 6.99 14.16; Ge49 6.21 5.02 15.34; Ge50 9.12 7.92 15.26; Ge52 8.03 3.29 15.23; Ge54 2.21 9.04 15.30; Br73 5.71 5.04 17.59; Br81 5.50 8.43 16.84; H82 6.92 8.56 17.16", "the saddle": "Ge34 5.62 8.51 12.74; Ge37 8.49 5.60 12.47; Ge41 4.32 4.15 14.06; Ge42 7.23 7.06 13.97; Ge49 6.24 4.77 15.47; Ge50 9.05 7.98 15.30; Ge52 8.17 3.20 15.23; Ge54 2.25 9.09 15.42; Br73 5.97 4.85 17.75; Br81 4.28 7.11 15.85; H82 6.03 6.56 15.14", "the path's end": "Ge34 5.66 8.56 12.62; Ge37 8.48 5.68 12.44; Ge41 4.33 4.11 14.21; Ge42 7.13 7.11 13.88; Ge49 6.02 4.40 16.13; Ge50 8.96 7.98 15.27; Ge52 8.09 3.20 15.33; Ge54 2.32 8.94 15.23; Br73 5.56 2.96 17.89; Br81 6.13 6.40 17.29; H82 6.15 6.11 14.50"}, "notes_on_the_results": {"doubts": ["The path's start lies 0.49 eV above the adsorbed complex. No path up to it was converged, so a higher saddle may lie there.", "Another proposed path, which might be lower, came to nothing in DFT. It reacted in another way first."]}, "run_times": ["r²SCAN+rVV10 relaxation in VASP, with the learned potential PET-MAD choosing the steps (80 atoms): 640 s on 16 vCPUs (AMD EPYC).", "r²SCAN+rVV10 single point in VASP, after a rough start in RPBE, 10 runs (80 to 82 atoms): 307 to 1,033 s each on 32 vCPUs (AMD EPYC, Intel Xeon).", "search for the step's paths with the learned potential PET-MAD and D3(BJ) (82 atoms): 1,602 s on 16 vCPUs (Intel Xeon).", "starts for a second search with the learned potential PET-MAD and D3(BJ) (82 atoms): 250 s on 8 vCPUs (AMD EPYC).", "searches for saddles and their ends with a learned potential, and not DFT (82 atoms): 74 s on one shared H100.", "single points on a second search's paths with the learned potential PET-MAD and D3(BJ) (82 atoms): 59 s on 4 vCPUs (AMD EPYC).", "r²SCAN+rVV10 relaxation in VASP, with the learned potential PET-MAD choosing the steps, 6 runs (80 to 82 atoms): 361 to 1,202 s each on 32 vCPUs (AMD EPYC, Intel Xeon).", "r²SCAN+rVV10 relaxation of a molecule in VASP, with the learned potential PET-MAD choosing the steps (2 atoms): 61 s on 8 vCPUs (AMD EPYC).", "r²SCAN+rVV10 single point of a molecule in VASP, after a rough start in RPBE (2 atoms): 95 s on 8 vCPUs (AMD EPYC).", "r²SCAN+rVV10 search for saddles and their ends in VASP, with the learned potential PET-MAD choosing the steps (82 atoms): 21,861 s on 32 vCPUs (AMD EPYC).", "search for the lowest product with the learned potential PET-MAD and D3(BJ) (82 atoms): 266 s on 16 vCPUs (AMD EPYC).", "first guesses at the step's saddles with the learned potential PET-MAD and D3(BJ) (82 atoms): 314 s on 16 vCPUs (AMD EPYC).", "relaxations with a learned potential, and not DFT (82 atoms): 33 s on one shared H100.", "checks of the proposed structures with the learned potential PET-MAD and D3(BJ) (82 atoms): 12 s on 8 vCPUs (AMD EPYC).", "rev-vdW-DF2 single point of a molecule in VASP, after a rough start in RPBE (2 atoms): 32 s on 8 vCPUs (AMD EPYC).", "RPBE single point of a molecule in VASP, after a rough start in RPBE (2 atoms): 15 s on 8 vCPUs (AMD EPYC).", "HSE06-D3(BJ) single point of a molecule in VASP, after a rough start in RPBE (2 atoms): 23 s on 8 vCPUs (AMD EPYC).", "rev-vdW-DF2 single point in VASP, after a rough start in RPBE, 4 runs (80 to 82 atoms): 250 to 915 s each on 16 vCPUs (AMD EPYC, Intel Xeon).", "RPBE single point in VASP, after a rough start in RPBE, 4 runs (80 to 82 atoms): 255 to 414 s each on 16 vCPUs (AMD EPYC, Intel Xeon).", "HSE06-D3(BJ) single point in VASP, after a rough start in RPBE, 4 runs (80 to 82 atoms): 775 to 1,006 s each on 32 vCPUs (AMD EPYC, Intel Xeon).", "r²SCAN+rVV10 force constants by finite differences in VASP, 4 runs (80 to 82 atoms): 5,373 to 10,282 s each on 32 vCPUs (AMD EPYC).", "r²SCAN+rVV10 force constants by finite differences in VASP (2 atoms): 238 s on 8 vCPUs (AMD EPYC)."]}